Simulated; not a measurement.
{"formula": "LaBr2", "space_group": "P6_3/mmc", "property": "electronic permittivity and Born charges", "method": {"name": "HSE06 perturbation theory, with the ions held, on the structure from r²SCAN+rVV10, in its magnetic order", "program": "dft", "known_error": "In our tests of HSE06 on 15 magnetic insulators, beside four in which it gave no value or didn't finish, the electronic permittivity was typically 6% from the measured one, and no crystal's mean error was much over 10%, except in two compounds of Eu, whose values were 20 and 51% too high, but no tested crystal was made of layers or chains."}, "notes": ["The indices and the reflectance, at normal incidence, hold well below the gap and above the vibrations, and the polarisability is by Clausius and Mossotti's relation. A single permittivity is a mean over directions, and the single index and the reflectance follow from the mean electronic permittivity. The principal indices are listed lowest first, and the birefringence is their spread.", "Tensors have x along a and y in the plane of a and b, and a Born tensor is that of the atom at its site's listed position, with a row for each direction of the field.", "The structure's stability wasn't tested in HSE06.", "The remaining notes are on the crystal's structure and ground state.", "r²SCAN+rVV10 can choose the wrong magnetic order, or give one to a crystal that really has none."], "caution": "Some of these results are doubtful; see the notes after them.", "values": {"electronic_permittivity": 5.94, "refractive_index": 2.44, "principal_refractive_indices": [1.895, 2.669, 2.669], "birefringence": 0.773, "reflectance_below_the_gap": 0.175, "electronic_polarisability_Å3_per_formula_unit": 14.9, "electronic_permittivity_tensor": [[7.12, 0, 0], [0, 7.12, 0], [0, 0, 3.59]], "born_charges_e": [{"site": "La", "mean": 2.27, "tensor": [[2.56, 0, 0], [0, 2.56, 0], [0, 0, 1.67]]}, {"site": "Br", "mean": -1.13, "tensor": [[-1.28, 0, 0], [0, -1.28, 0], [0, 0, -0.83]]}]}, "structure": {"cell": {"a": 4.094, "c": 13.86}, "sites": [["La", "2b", 0, 0, 0.25], ["Br", "4f", "1/3", "2/3", 0.1109]], "relaxed_in": "r²SCAN+rVV10", "starting_structure": "a measured one from the Crystallography Open Database"}, "ground_state": {"method": "r²SCAN+rVV10", "program": "dft", "energy_above_hull_meV_per_atom": 19, "magnetic_order": "antiferromagnetic", "kind_of_order_is_decided_in_this_method": false}, "notes_on_the_results": {"notes": ["Where the gap without exact exchange is narrow or closed, as it is here, HSE06's electronic permittivity can be far off.", "The remaining notes are on the crystal's structure and ground state.", "The magnetic order is undecided, since the lowest states are too close to rank with confidence.", "The gap depends on the order: in r²SCAN+rVV10 and on the same k-points, another state, with a net moment of 1.0 μB per formula unit, has a gap that is 0.08 eV narrower.", "At its size, the gap in r²SCAN+rVV10 is typically 20 to 40% too narrow, by our tests, and can be under half the real one."]}, "run_times": {"this_property": ["HSE06 single point (6 atoms, 54 k-points, spin-polarised): 24 s on 16 vCPUs (AMD EPYC).", "HSE06 DFPT permittivity and Born charges with their ground state (6 atoms, 54 k-points, further k-points of its own for the field's response, spin-polarised): 3.4 min on 32 vCPUs (Intel Xeon).", "Together these used 1.9 vCPU-hours."]}}